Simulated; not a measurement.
{"subject": "Diffusion of one H adatom on Hf(0001)", "series": ["Adatoms on Hf(0001), in which the adatom changes", "H adatoms on metals' close-packed faces, in which the substrate's metal changes"], "substrate": "The cell has Hf₆₄ and one adatom, in 12.64 × 12.64 Å at 60°, and is 22.8 Å high. It was cut from the hcp crystal (a = 3.160 Å in PBEsol, and r²SCAN+rVV10's c/a of 1.577), with close-packed rows along x, and its lowest 32 atoms are held. The clean slab was relaxed in each semilocal method, also from one random shake, which found nothing lower by over 0.02 eV. No other reconstruction was tried, whatever the real face does.", "method": {"PBEsol": "Plane-wave PAW in the DFT code, with a cutoff of 510 eV (the middle of a smooth one), 3 × 3 k-points centred on Γ, Gaussian smearing of 0.15 eV extrapolated to zero, and a dipole correction. Sites and saddles were run without spin, unless a test of each found a lower magnetic state. Each site and saddle is converged to 0.03 eV/Å on DFT's own forces, and each saddle's DFT curvature along its path is negative or nearly zero, unless a doubt says otherwise. Forces had an SCF tolerance of 1e-6 eV an atom, which is looser than the default. Each energy had the default, and the program's search for lower electronic states. In a magnetic slab that search keeps the order of the slab's moments.", "r²SCAN+rVV10": "Converged in the same way at its own lattice constant (+0.8%), with a cutoff of 510 eV. PBEsol's points didn't give its barriers, so it had a search of its own, from those paths.", "RPBE": "Converged in the same way at its own lattice constant (+2.3%), with a cutoff of 510 eV. PBEsol's points didn't give its barriers, so it had a search of its own, from those paths.", "search": "The learned potential PET-MAD-S v1.6.0, corrected to this case's 11 PBEsol points, proposed the structures. From 6 unlike places it found 2 sites and traced 1 path between sites. Exchange with the surface's atoms isn't covered. Every energy here is DFT's, but which sites a saddle joins, and the stability of each point in other directions, rest on that corrected potential.", "left_out": "The energies have no zero-point or thermal part, and no spin–orbit coupling. The cell is neutral, and the surface has no defects but those named."}, "known_errors": ["Against 87 measured barriers on flat faces, mostly of metals, r²SCAN+rVV10's median error is 26% (0.08 eV), more often too high than too low, which misses our mark of 20%. Between cases that share an adatom or a substrate and differ by over 0.1 eV, it has the right order in 169 of 186 pairs, with a mean error of 47% of the mean difference. The measurements have errors too, and those of different laboratories sometimes differ severalfold. On the 67 that all three have, the median errors are 25% in r²SCAN+rVV10, 26% in PBEsol and 19% in RPBE.", "Against 26 measured adsorption energies of metal atoms, nearly all on metals, r²SCAN+rVV10's median error is 26% (0.53 eV; always guessing the measured median gives 15%), and it binds too strongly in 21. That misses our mark of 10%.", "A harder search from other starts, begun on another potential, was made for 24 random cases of this sort. It changed none of 31 barriers by over 0.03 eV, and 2 more had a value in only one of the searches. Rearranged structures are only met by chance, and it met one over 0.1 eV below the usual search's lowest in 1 of those cases. In one its lowest site was 1.6 eV (20%) higher.", "In 15 random cases on flat metals, two more layers with a finer k-mesh and more vacuum changed barriers by a mean of 0.01 eV (2% of their mean size) and at most 0.03 eV, and adsorption energies by a mean of 0.04 eV (1% or less of their mean size) and at most 0.14 eV. In 1 case the larger cell gave no barrier. In one more the two cells' lowest sites were unlike structures, 2.8 eV apart.", "In 11 random cases on flat metals, a wider cell changed barriers by a mean of 0.01 eV (3% of their mean size) and at most 0.07 eV, and adsorption energies by a mean of 0.04 eV (1% of their mean size) and at most 0.11 eV. In one more the two cells' lowest sites were unlike structures, 1.1 eV apart."], "meanings": "An adsorption energy is from the clean slab and the free atom, and is negative where the atom binds. A barrier for hopping is the highest saddle on the lowest route that was found from the adatom's lowest site to a copy of it, less that site's energy. A structure counts as rearranged, and not as a site, if an atom of the slab has left its place, or if the adatom lies over 2 Å below where it would touch the slab from above (by covalent radii).", "doubts": ["Some of these results are doubtful; see the notes after them."], "energies_eV": {"barrier for hopping, in the easiest direction": {"PBEsol": 0.285, "r²SCAN+rVV10": 0.332, "RPBE": 0.274}, "adsorption energy": {"PBEsol": -3.491, "r²SCAN+rVV10": -3.631, "RPBE": -3.265}}, "agreement_between_methods": ["The barrier for hopping spans 0.058 eV among these 3 methods, or 20% of their mean size.", "The adsorption energy spans 0.366 eV among these 3 methods, or 11% of their mean size.", "They agree on the sign of each energy that more than one of them gives."], "rates_per_second": {"about": "At 25, 100, 250 and 400 °C, for crossing one copy of that saddle from the site that its barrier counts from, by transition-state theory with no tunnelling or recrossing. Every method takes PBEsol's prefactors, which treat the adatom alone, on a held slab, as a quantum harmonic oscillator. The prefactors haven't been checked against measurements, and an error of 0.1 eV in a barrier changes a rate 49-fold at 25 °C and 5.6-fold at 400 °C.", "hopping, in the easiest direction": {"prefactor": "2.5e13, 2.3e13, 2.1e13, 2.1e13 (from vibrations of 28.7, 29.3 and 29.3 THz at the site, and 31.2 and 38.6 THz across the saddle)", "PBEsol": "3.8e8, 3.2e9, 3.8e10, 1.5e11", "r²SCAN+rVV10": "6.1e7, 7.5e8, 1.4e10, 6.8e10", "RPBE": "5.8e8, 4.6e9, 4.9e10, 1.9e11", "fastest_over_slowest": "9.6, 6.1, 3.6, 2.7"}}, "routes_in_PBEsol": {"barrier for hopping, in the easiest direction": "Routes of this height span the whole plane. On the corrected potential one of them has 2 moves, of 1.8 and 1.8 Å, and advances by (3.2, 0.0) Å."}, "sites_and_saddles_in_PBEsol": {"lowest site": {"place": "an hcp hollow (above an atom of the second layer)", "nearest_neighbours_A": "3 Hf at 2.09", "height_over_the_clean_slab's_outermost_atom_A": 1.12, "most_displaced_atom_of_the_slab": "Hf, by 0.06 Å", "adatom's_Hirshfeld_moment_muB": 0.0, "change_in_the_work_function_eV": -0.02, "atoms_around_the_adatom_A": "H 0.00 0.00 0.00; Hf -1.54 -0.89 -1.10; Hf 1.54 -0.89 -1.10; Hf 0.00 1.78 -1.10; Hf 0.00 0.00 -3.50; Hf 0.00 -3.67 -1.13; Hf 3.18 1.83 -1.13; Hf -3.18 1.83 -1.13"}, "saddle of the hop": {"energy_over_the_lowest_site_eV": 0.285, "place": "a bridge", "nearest_neighbours_A": "2 Hf at 2.02", "height_over_the_clean_slab's_outermost_atom_A": 1.26, "most_displaced_atom_of_the_slab": "Hf, by 0.06 Å", "adatom's_Hirshfeld_moment_muB": 0.0, "change_in_the_work_function_eV": -0.01, "adatom's_rough_share_of_the_motion_along_the_path": 0.95, "atoms_around_the_adatom_A": "H 0.00 0.00 0.00; Hf 0.77 -1.38 -1.26; Hf -0.81 1.36 -1.26; Hf -2.36 -1.36 -1.24; Hf 2.41 1.39 -1.23; Hf -0.79 -0.46 -3.61"}, "other site 1": {"energy_over_the_lowest_site_eV": 0.012, "place": "an fcc hollow (above no atom of the second layer)", "nearest_neighbours_A": "3 Hf at 2.11", "height_over_the_clean_slab's_outermost_atom_A": 1.09, "most_displaced_atom_of_the_slab": "Hf, by 0.03 Å", "adatom's_Hirshfeld_moment_muB": 0.0, "change_in_the_work_function_eV": -0.02, "atoms_around_the_adatom_A": "H 0.00 0.00 0.00; Hf 1.58 0.91 -1.06; Hf -1.58 0.91 -1.06; Hf 0.00 -1.82 -1.06; Hf 0.00 3.67 -1.09; Hf -3.18 -1.84 -1.09; Hf 3.18 -1.84 -1.09; Hf 0.00 1.82 -3.41; Hf 1.58 -0.91 -3.41; Hf -1.58 -0.91 -3.41"}}, "in_the_other_searches": {"r²SCAN+rVV10": {"lowest site": {"place": "an fcc hollow (above no atom of the second layer)", "nearest_neighbours_A": "3 Hf at 2.11", "size_of_the_adatom's_moment_muB": 0.04}, "saddle of the easiest hop": {"place": "a bridge", "nearest_neighbours_A": "2 Hf at 2.02", "size_of_the_adatom's_moment_muB": 0.04}}, "RPBE": {"lowest site": {"place": "an fcc hollow (above no atom of the second layer)", "nearest_neighbours_A": "3 Hf at 2.14", "size_of_the_adatom's_moment_muB": 0.02}, "saddle of the easiest hop": {"place": "a bridge", "nearest_neighbours_A": "2 Hf at 2.04", "size_of_the_adatom's_moment_muB": 0.01}}}, "clean_surface": {"work_function_eV": {"PBEsol": 4.44, "r²SCAN+rVV10": 4.34, "RPBE": 4.19}, "top_layer's_d_band_centre_from_the_Fermi_level_eV": {"PBEsol": {"Hf": 1.63}}, "largest_Hirshfeld_moment_of_an_atom_muB": {"PBEsol": 0.0, "r²SCAN+rVV10": 0.88, "RPBE": 0.59}}, "free_atom": {"moment_muB": {"PBEsol": 1.0, "r²SCAN+rVV10": 1.0, "RPBE": 1.0}}, "notes_on_the_results": {"doubts": ["The clean slab is magnetic in r²SCAN+rVV10 (up to 0.88 μB on an atom) and RPBE (up to 0.59 μB on an atom), but not in PBEsol. That magnetism may be an error of the functional, which its values then carry."]}, "run_times": ["r²SCAN+rVV10 relaxation of a bulk metal in the DFT code (2 atoms): 16 s on 8 vCPUs (AMD EPYC).", "r²SCAN+rVV10 relaxation of a clean slab (64 atoms): 4,021 s on 16 vCPUs (AMD EPYC).", "PBEsol relaxation of a bulk metal in the DFT code (2 atoms): 10 s on 8 vCPUs (AMD EPYC).", "PBEsol relaxation of a clean slab, 2 runs (64 atoms): 178 to 655 s each on 16 vCPUs (AMD EPYC).", "search for sites and paths on the learned potential PET-MAD-S v1.6.0 (65 atoms): 59 s on 8 vCPUs (Intel Xeon).", "PBEsol single points that steer the search in the DFT code (65 atoms): 27 s on one H100.", "search for sites and paths on the learned potential PET-MAD-S v1.6.0, corrected to the DFT points so far, 9 runs (65 atoms): 40 to 143 s each on 8 vCPUs (AMD EPYC, Intel Xeon).", "PBEsol points that settle a minimum, and its search for lower states, in the DFT code, 2 runs (65 atoms): 48 to 59 s each on one H100.", "PBEsol points that settle a saddle, and its search for lower states, in the DFT code (65 atoms): 48 s on one H100.", "PBEsol single point of a clean slab, with the search for lower states, in the DFT code (64 atoms): 1,041 s on 16 vCPUs (AMD EPYC).", "PBEsol states of a free atom in the DFT code (1 atoms): 8 s on 8 vCPUs (AMD EPYC).", "PBEsol single points for the adatom's vibrations in the DFT code, 2 runs (65 atoms): 32 to 36 s each on one H100.", "r²SCAN+rVV10 single point of a clean slab, with the search for lower states, in the DFT code (64 atoms): 2,522 s on 16 vCPUs (AMD EPYC).", "r²SCAN+rVV10 states of a free atom in the DFT code (1 atoms): 43 s on 8 vCPUs (AMD EPYC).", "r²SCAN+rVV10 points that settle a minimum, and its search for lower states, in the DFT code, 2 runs (65 atoms): 78 to 96 s each on one H100.", "r²SCAN+rVV10 points that settle a saddle, and its search for lower states, in the DFT code (65 atoms): 112 s on one H100.", "r²SCAN+rVV10 single points that steer the search in the DFT code (65 atoms): 23 s on one H100.", "RPBE relaxation of a bulk metal in the DFT code (2 atoms): 22 s on 8 vCPUs (AMD EPYC).", "RPBE relaxation of a clean slab, 2 runs (64 atoms): 407 to 859 s each on 16 vCPUs (AMD EPYC).", "RPBE single point of a clean slab, with the search for lower states, in the DFT code (64 atoms): 3,040 s on 16 vCPUs (Intel Xeon).", "RPBE states of a free atom in the DFT code (1 atoms): 10 s on 8 vCPUs (AMD EPYC).", "RPBE points that settle a minimum, and its search for lower states, in the DFT code, 2 runs (65 atoms): 58 to 155 s each on one H100.", "RPBE points that settle a saddle, and its search for lower states, in the DFT code (65 atoms): 77 s on one H100.", "RPBE single points that steer the search in the DFT code (65 atoms): 19 s on one H100."]}